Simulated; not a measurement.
{"formula": "MgZn2N2", "space_group": "P-3m1", "property": "band gap under pressure", "method": {"name": "r²SCAN, from cells of slightly less and more volume with the shape and atoms relaxed, at 0 K", "program": "dft", "known_error": "In our tests of r²SCAN on nine mostly stiff crystals without moments, the gap's dE/d ln V was on average 1.0 eV from the measured one and its dE/dP 7 meV per GPa, though a soft crystal's error per GPa can be many times that."}, "values": {"gap_slope_with_pressure_meV_per_GPa": 30.6, "gap_slope_with_log_volume_eV": -4.33, "least_direct_gap_slope_with_log_volume_eV": -4.33, "hydrostatic_bulk_modulus_GPa": 142}, "structure": {"cell": {"a": 3.309, "c": 5.728}, "sites": [["Mg", "1a", 0, 0, 0], ["Zn", "2d", "1/3", "2/3", 0.3478], ["N", "2d", "1/3", "2/3", 0.7664]], "relaxed_in": "r²SCAN", "starting_structure": "a calculated one from the Alexandria database"}, "ground_state": {"method": "r²SCAN", "program": "dft", "energy_above_hull_meV_per_atom": 30, "band_gap_eV": 0.69, "magnetic_order": "none"}, "notes_on_the_results": {"notes": ["With 2% less and more volume (steps of 0.02 in ln V), and the shape and atoms relaxed, the pressure changes by +2.96 and −2.70 GPa, which is a bulk modulus of 142 GPa. Each 1% of volume changes a by 0.25% and c by 0.50%.", "The r²SCAN gap changes by +87 meV when squeezed and by −86 meV when stretched, so dE/d ln V is −4.33 eV and dE/dP is 30.6 meV per GPa.", "The gap stays direct, so the least direct gap has nearly the same slope.", "The remaining notes are on the crystal's structure and ground state.", "At its size, the gap in r²SCAN is typically 20 to 40% too narrow, by our tests, and can be under half the real one."]}, "run_times": {"this_property": ["r²SCAN relaxation in a fixed cell, 5 runs (5 atoms, 847 k-points): from 5 s (1 step) to 11 s (3 steps) on 4 vCPUs (AMD EPYC), summing to 46 s.", "r²SCAN single point with band energies, 3 runs (5 atoms, 450 k-points, bands at 68 k-points): 3 to 4 s each on 4 vCPUs (AMD EPYC), summing to 10 s.", "Together these used 3.7 vCPU-minutes."]}}